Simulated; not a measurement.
{"formula": "Nb5SiB2", "space_group": "I4/mcm", "property": "optical response and colour of a metal", "method": {"name": "r²SCAN", "program": "dft", "known_error": "In our tests on 21 metals, its reflectance near 633 nm missed the measured one by 4 percentage points in the median, but by 19 to 28 in copper, TiN and AuAl₂, and in an earlier test by 38 in VN."}, "notes": ["The spectrum is that of independent particles, without local fields or spin–orbit coupling. The free electrons' damping isn't calculated, but taken as 0.1 eV. The transitions between bands are smeared by 0.1 eV, and their lifetimes, which would smooth peaks and dips, are left out.", "A reflectance is a flat surface's at normal incidence, and the colour is that of its mirror reflection in daylight. They and ε are means over polarisations. The film is free-standing and has that mean ε, and the sunlight is AM1.5G. The sphere is far smaller than the wavelength, and a value for a range is a mean over photon energy.", "The lowest plasmon is taken as the first energy at which ε₁ rises through zero with an ε₂ under 2, or under 5 if that zero is sharp. The strongest peak of energy loss can lie far higher. Over 8 eV ε₁ often grazes zero, so the plasmon can be many eV wide, and another zero could have counted. Its energy hasn't been tested against measurement."], "structure": {"cell": {"a": 6.246, "c": 11.645}, "sites": [["Nb", "4c", 0, 0, 0], ["Nb", "16l", 0.1697, 0.6697, 0.1375], ["Si", "4a", 0, 0, 0.25], ["B", "8h", 0.3876, 0.8876, 0]], "relaxed_in": "r²SCAN", "starting_structure": "a calculated one from the Materials Project"}, "values": {"unscreened_plasma_energy_of_free_electrons_eV": 3.11, "least_unscreened_plasma_energy_over_polarisations_eV": 2.96, "polarisation_of_plasmon_and_onset": "none, as they are those of the mean ε", "lowest_plasmon_eV": 21.49, "interband_onset_eV": null, "reflectance_percent": {"450 nm": 48, "550 nm": 52, "633 nm": 52, "650 nm": 53}, "permittivity_at_633_nm": {"ε1": 4.6, "ε2": 22}, "interband_ε2": {"0.5 eV": 44, "0.75 eV": 46, "1 eV": 41, "1.25 eV": 33, "1.5 eV": 29, "2 eV": 22, "3 eV": 17, "5 eV": 13}, "colour_CIELAB": {"L*": 77, "a*": -1, "b*": 3, "C*": 3}, "sunlight_absorbed_by_an_opaque_piece_percent": 44, "daylight_through_a_10_nm_film_percent": 21, "width_of_hyperbolic_range_eV": 0.0, "absorption_of_a_small_sphere_in_water_um2_per_um3": {"400 to 700 nm": 12, "700 to 1350 nm": 4.3}, "mean_interband_ε2_from_800_to_2500_nm": 39}, "ground_state": {"method": "r²SCAN", "program": "dft", "energy_above_hull_meV_per_atom": 0, "magnetic_order": "none"}, "notes_on_the_results": {"notes": ["The free electrons' plasma energy is 3.11 eV (3.2 across c and 3.0 along c). The mean ε₁ first rises through zero at 0.47 eV, but with an ε₂ of 53 that is too damped to count as a plasmon. The lowest zero that is sharp, or has little loss, is the plasmon at 21.49 eV.", "The mean ε₂ of the transitions between bands is already over 1 at 0.3 eV, the lowest energy that is looked at, so no onset is given. A clear window, in which it stays under 1 just above the plasmon, is looked for only where the plasmon lies under 5 eV.", "At 633 nm, depending on the polarisation, it reflects 53% across c and 50% along c, a contrast of 3 points.", "The absorption of a small sphere of it in water has no strong, clear peak between 0.5 and 5 eV, but rises to 40 μm² per μm³ by 5 eV. The sphere's plasmon needs ε₁ near −3.5 and a small ε₂.", "From 4.73 eV to 5.00 eV, ε₁ is negative for one polarisation and positive for another, and that is the widest of several such stretches. But to count as hyperbolic it has to be larger in size than ε₂ in both, and no such range is 0.05 eV wide. Within that stretch it comes nearest at 4.92 eV, where ε is −0.85 + 12i across c and 1.1 + 15i along c."]}, "run_times": {"this_property": ["r²SCAN single point with independent-particle optics (16 atoms, 245 k-points, 196 bands, k·p interpolation between the k-points): 1.9 min on 4 vCPUs (AMD EPYC)."]}}